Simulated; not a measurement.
{"formula": "Sr2ZnAl2", "space_group": "C2/m", "property": "electric field gradients and quadrupole couplings", "method": {"name": "r²SCAN", "program": "dft", "known_error": "In our tests on 74 crystals, 83 quadrupole couplings of various elements lay typically 10% from the measured ones, and within 25% four times in five, though small ones can be far off."}, "notes": ["The gradients are for atoms at rest. Vzz is the tensor's principal value of largest size. A coupling is the size of eQVzz/h, for the isotope's tabulated quadrupole moment Q (Stone, IAEA, INDC(NDS)-0833, 2021). A site's number counts its element's sites in the structure's order."], "caution": "Some of these results are doubtful; see the notes after them.", "values": {"sites": {"Sr1": {"Vzz_1e21_V_per_m2": 1.73, "asymmetry": 0.36, "isotope": "87Sr", "quadrupole_coupling_size_MHz": 12.7, "highest_NQR_line_MHz": 2.1}, "Sr2": {"Vzz_1e21_V_per_m2": 3.88, "asymmetry": 0.01, "isotope": "87Sr", "quadrupole_coupling_size_MHz": 28.6, "highest_NQR_line_MHz": 4.77}, "Zn": {"Vzz_1e21_V_per_m2": 2.03, "asymmetry": 0.54, "isotope": "67Zn", "quadrupole_coupling_size_MHz": 5.98, "highest_NQR_line_MHz": 1.71}, "Al1": {"Vzz_1e21_V_per_m2": 0.8, "asymmetry": 0.33, "Vzz_axis": "towards a neighbouring Zn", "isotope": "27Al", "quadrupole_coupling_size_MHz": 2.84, "highest_NQR_line_MHz": 0.834}, "Al2": {"Vzz_1e21_V_per_m2": 1.32, "asymmetry": 0.87, "Vzz_axis": "at 69° to its shortest bond (to Al)", "isotope": "27Al", "quadrupole_coupling_size_MHz": 4.69, "highest_NQR_line_MHz": 1.27}}}, "structure": {"cell": {"a": 11.146, "b": 4.85, "c": 11.537, "beta": 117.79}, "sites": [["Sr", "4i", 0.0892, 0, 0.3873], ["Sr", "4i", 0.3167, 0, 0.8338], ["Zn", "4i", 0.3719, 0, 0.1466], ["Al", "4i", 0.0881, 0, 0.9469], ["Al", "4i", 0.3911, 0, 0.3861]], "relaxed_in": "r²SCAN", "starting_structure": "a calculated one from the Alexandria database"}, "ground_state": {"method": "r²SCAN", "program": "dft", "energy_above_hull_meV_per_atom": 51, "magnetic_order": "none"}, "notes_on_the_results": {"notes": ["By Löwdin's projections, Al1's p orbital along the axis of Vzz holds 0.84 electrons, and the two across it 0.87 each on average; Al2's p orbital along the axis of Vzz holds 0.82 electrons, and the two across it 0.86 each on average. These counts move charge from anions to cations, so they compare only between sites with like neighbours, and to about 0.03 electron. In our tests an imbalance of under 0.2 electron followed the gradient poorly.", "At Sr1, Sr2 and Zn, a coarser mesh of k-points may change the gradient by up to a quarter, or by 0.04 × 10²¹ V/m² where it is small.", "Where the asymmetry is near 1, Vzz's sign and axis say little."]}, "run_times": {"this_property": ["r²SCAN single point with electric field gradients, 2 runs (10 atoms): 14 s (800 k-points) and 23 s (1,701 k-points) on 16 vCPUs (AMD EPYC).", "r²SCAN single point (10 atoms, 400 k-points): 15 s on 16 vCPUs (AMD EPYC).", "Together these used 14 vCPU-minutes."]}}